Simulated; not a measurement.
{"series": "dissociative adsorption, as the cover of the other sites changes (reaction: BH₃(g) → BH₂* + H*; crystal: Si; face: (001)-2×1; at the two atoms of one dimer (bare Si and bare Si))", "what_changes": "the cover of the other sites", "about": "These values are gathered from the members' own records, and the series may have further members that aren't given here. A pair of members is compared in the methods that have both. The methods disagree on it if two put it in opposite orders, each by more than any stated margin, and it's otherwise too close to tell if one is within that margin. Signs are counted likewise. A percentage is null where the mean size is within the margin. Agreement between methods doesn't show that they're right.", "quantities": [{"quantity": "the barrier from the lowest earlier minimum on the surface to the saddle, in eV", "methods_and_checks": [{"for": ["Br", "Cl", "H"], "about": "Plane-wave PAW DFT on slabs in the DFT code, with no zero-point terms. A learned potential proposed the structures, r²SCAN+rVV10 converged them, and any other method is a single point on those. This sort of step missed our check against measurements. Against 3 measured activation energies of hydrides' and HCl's sticking on Si(001) and Ge(001), with zero-point terms added and the lowest of our mechanisms for each, r²SCAN+rVV10 was off by 0.33 eV on average (98% of their mean size), and too low in each. On the same structures the error was 0.26 eV (77%) in HSE06-D3(BJ), 0.21 eV (62%) in rev-vdW-DF2, 0.19 eV (57%) in RPBE. An apparent activation energy of sticking is only a rough measure of the saddle's energy from the gas. RPBE has no dispersion term, so can put a state that dispersion binds, as it does a large adsorbed molecule, far too high. The methods' agreement is therefore also counted without it. A value “on a cluster” is a hybrid's on the slab, corrected to the named method on a cluster that is cut from it, and so isn't independent of that hybrid's."}, {"for": ["none"], "about": "Plane-wave PAW DFT on slabs in the DFT code, with no zero-point terms. A learned potential proposed the structures, r²SCAN+rVV10 converged them, and any other method is a single point on those. This sort of step missed our check against measurements. Against 3 measured activation energies of hydrides' and HCl's sticking on Si(001) and Ge(001), with zero-point terms added and the lowest of our mechanisms for each, r²SCAN+rVV10 was off by 0.33 eV on average (98% of their mean size), and too low in each. On the same structures the error was 0.26 eV (77%) in HSE06-D3(BJ), 0.21 eV (62%) in rev-vdW-DF2, 0.19 eV (57%) in RPBE. An apparent activation energy of sticking is only a rough measure of the saddle's energy from the gas. RPBE has no dispersion term, so can put a state that dispersion binds, as it does a large adsorbed molecule, far too high. The methods' agreement is therefore also counted without it."}], "members": [{"member": "Br", "note": "Its own record lists a doubt. Its path starts with one bond already parted, for which no saddle was located.", "r²SCAN+rVV10": 0.04, "CCSD(T) on a cluster": -0.02, "HSE06-D3(BJ)": 0.04, "rev-vdW-DF2": 0.03, "RPBE": 0.05, "ωB97M-V on a cluster": -0.01}, {"member": "Cl", "note": "Its own record lists a doubt. Its path starts with one bond already parted, for which no saddle was located.", "r²SCAN+rVV10": 0.04, "CCSD(T) on a cluster": -0.02, "HSE06-D3(BJ)": 0.04, "rev-vdW-DF2": 0.03, "RPBE": 0.04, "ωB97M-V on a cluster": -0.01}, {"member": "H", "note": "Its own record lists a doubt. Its path starts with one bond already parted, for which no saddle was located.", "r²SCAN+rVV10": 0.05, "CCSD(T) on a cluster": 0.0, "HSE06-D3(BJ)": 0.06, "rev-vdW-DF2": 0.04, "RPBE": 0.04, "ωB97M-V on a cluster": 0.0}, {"member": "none", "note": "Its own record lists a doubt. In its lowest product a fragment is also bonded to a further atom of the surface, and other members may have missed such a form.", "r²SCAN+rVV10": 0.08, "HSE06-D3(BJ)": 0.08, "rev-vdW-DF2": 0.07, "RPBE": 0.08}], "agreement": {"margin": 0.03, "all methods but CCSD(T) on a cluster and RPBE and ωB97M-V on a cluster": {"on_each_member's_sign": {"agree": 2, "disagree": 0, "too_close_to_tell": 2}, "on_each_pair's_order": {"agree": 2, "disagree": 0, "too_close_to_tell": 4}}, "all methods": {"on_each_member's_sign": {"agree": 1, "disagree": 0, "too_close_to_tell": 3}, "on_each_pair's_order": {"agree": 1, "disagree": 0, "too_close_to_tell": 5}}, "HSE06-D3(BJ) against r²SCAN+rVV10": {"on_each_member's_sign": {"agree": 4, "disagree": 0}, "on_each_pair's_order": {"agree": 2, "disagree": 0, "too_close_to_tell": 4}, "mean_difference": 0.0025, "mean_absolute_difference_as_percent_of_the_mean_size": 4.8, "mean_absolute_difference_in_changes_between_members_as_percent_of_their_mean_size": null}, "rev-vdW-DF2 against r²SCAN+rVV10": {"on_each_member's_sign": {"agree": 2, "disagree": 0, "too_close_to_tell": 2}, "on_each_pair's_order": {"agree": 2, "disagree": 0, "too_close_to_tell": 4}, "mean_difference": -0.01, "mean_absolute_difference_as_percent_of_the_mean_size": 19.0, "mean_absolute_difference_in_changes_between_members_as_percent_of_their_mean_size": null}, "RPBE against r²SCAN+rVV10": {"on_each_member's_sign": {"agree": 4, "disagree": 0}, "on_each_pair's_order": {"agree": 1, "disagree": 0, "too_close_to_tell": 5}, "mean_difference": 0.0, "mean_absolute_difference_as_percent_of_the_mean_size": 9.5, "mean_absolute_difference_in_changes_between_members_as_percent_of_their_mean_size": null}, "CCSD(T) on a cluster against r²SCAN+rVV10": {"on_each_member's_sign": {"agree": 0, "disagree": 0, "too_close_to_tell": 3}, "on_each_pair's_order": {"agree": 0, "disagree": 0, "too_close_to_tell": 3}, "mean_difference": -0.0567, "mean_absolute_difference_as_percent_of_the_mean_size": 130.8, "mean_absolute_difference_in_changes_between_members_as_percent_of_their_mean_size": null}, "ωB97M-V on a cluster against r²SCAN+rVV10": {"on_each_member's_sign": {"agree": 0, "disagree": 0, "too_close_to_tell": 3}, "on_each_pair's_order": {"agree": 0, "disagree": 0, "too_close_to_tell": 3}, "mean_difference": -0.05, "mean_absolute_difference_as_percent_of_the_mean_size": 115.4, "mean_absolute_difference_in_changes_between_members_as_percent_of_their_mean_size": null}}}, {"quantity": "the largest rise on the whole way from the reactants to the products, any desorption included, in eV", "methods_and_checks": [{"for": ["Br", "Cl", "H"], "about": "Plane-wave PAW DFT on slabs in the DFT code, with no zero-point terms. A learned potential proposed the structures, r²SCAN+rVV10 converged them, and any other method is a single point on those. This sort of step missed our check against measurements. Against 3 measured activation energies of hydrides' and HCl's sticking on Si(001) and Ge(001), with zero-point terms added and the lowest of our mechanisms for each, r²SCAN+rVV10 was off by 0.33 eV on average (98% of their mean size), and too low in each. On the same structures the error was 0.26 eV (77%) in HSE06-D3(BJ), 0.21 eV (62%) in rev-vdW-DF2, 0.19 eV (57%) in RPBE. An apparent activation energy of sticking is only a rough measure of the saddle's energy from the gas. RPBE has no dispersion term, so can put a state that dispersion binds, as it does a large adsorbed molecule, far too high. The methods' agreement is therefore also counted without it. A value “on a cluster” is a hybrid's on the slab, corrected to the named method on a cluster that is cut from it, and so isn't independent of that hybrid's."}, {"for": ["none"], "about": "Plane-wave PAW DFT on slabs in the DFT code, with no zero-point terms. A learned potential proposed the structures, r²SCAN+rVV10 converged them, and any other method is a single point on those. This sort of step missed our check against measurements. Against 3 measured activation energies of hydrides' and HCl's sticking on Si(001) and Ge(001), with zero-point terms added and the lowest of our mechanisms for each, r²SCAN+rVV10 was off by 0.33 eV on average (98% of their mean size), and too low in each. On the same structures the error was 0.26 eV (77%) in HSE06-D3(BJ), 0.21 eV (62%) in rev-vdW-DF2, 0.19 eV (57%) in RPBE. An apparent activation energy of sticking is only a rough measure of the saddle's energy from the gas. RPBE has no dispersion term, so can put a state that dispersion binds, as it does a large adsorbed molecule, far too high. The methods' agreement is therefore also counted without it."}], "members": [{"member": "Br", "note": "Its own record lists a doubt. Its path starts with one bond already parted, for which no saddle was located.", "r²SCAN+rVV10": 0.04, "CCSD(T) on a cluster": -0.02, "HSE06-D3(BJ)": 0.04, "rev-vdW-DF2": 0.03, "RPBE": 0.05, "ωB97M-V on a cluster": -0.01}, {"member": "Cl", "note": "Its own record lists a doubt. Its path starts with one bond already parted, for which no saddle was located.", "r²SCAN+rVV10": 0.04, "CCSD(T) on a cluster": -0.02, "HSE06-D3(BJ)": 0.04, "rev-vdW-DF2": 0.03, "RPBE": 0.04, "ωB97M-V on a cluster": -0.01}, {"member": "H", "note": "Its own record lists a doubt. Its path starts with one bond already parted, for which no saddle was located.", "r²SCAN+rVV10": 0.05, "CCSD(T) on a cluster": 0.0, "HSE06-D3(BJ)": 0.06, "rev-vdW-DF2": 0.04, "RPBE": 0.04, "ωB97M-V on a cluster": 0.0}, {"member": "none", "note": "Its own record lists a doubt. In its lowest product a fragment is also bonded to a further atom of the surface, and other members may have missed such a form.", "r²SCAN+rVV10": 0.08, "HSE06-D3(BJ)": 0.08, "rev-vdW-DF2": 0.07, "RPBE": 0.08}], "agreement": {"margin": 0.03, "all methods but CCSD(T) on a cluster and RPBE and ωB97M-V on a cluster": {"on_each_member's_sign": {"agree": 2, "disagree": 0, "too_close_to_tell": 2}, "on_each_pair's_order": {"agree": 2, "disagree": 0, "too_close_to_tell": 4}}, "all methods": {"on_each_member's_sign": {"agree": 1, "disagree": 0, "too_close_to_tell": 3}, "on_each_pair's_order": {"agree": 1, "disagree": 0, "too_close_to_tell": 5}}, "HSE06-D3(BJ) against r²SCAN+rVV10": {"on_each_member's_sign": {"agree": 4, "disagree": 0}, "on_each_pair's_order": {"agree": 2, "disagree": 0, "too_close_to_tell": 4}, "mean_difference": 0.0025, "mean_absolute_difference_as_percent_of_the_mean_size": 4.8, "mean_absolute_difference_in_changes_between_members_as_percent_of_their_mean_size": null}, "rev-vdW-DF2 against r²SCAN+rVV10": {"on_each_member's_sign": {"agree": 2, "disagree": 0, "too_close_to_tell": 2}, "on_each_pair's_order": {"agree": 2, "disagree": 0, "too_close_to_tell": 4}, "mean_difference": -0.01, "mean_absolute_difference_as_percent_of_the_mean_size": 19.0, "mean_absolute_difference_in_changes_between_members_as_percent_of_their_mean_size": null}, "RPBE against r²SCAN+rVV10": {"on_each_member's_sign": {"agree": 4, "disagree": 0}, "on_each_pair's_order": {"agree": 1, "disagree": 0, "too_close_to_tell": 5}, "mean_difference": 0.0, "mean_absolute_difference_as_percent_of_the_mean_size": 9.5, "mean_absolute_difference_in_changes_between_members_as_percent_of_their_mean_size": null}, "CCSD(T) on a cluster against r²SCAN+rVV10": {"on_each_member's_sign": {"agree": 0, "disagree": 0, "too_close_to_tell": 3}, "on_each_pair's_order": {"agree": 0, "disagree": 0, "too_close_to_tell": 3}, "mean_difference": -0.0567, "mean_absolute_difference_as_percent_of_the_mean_size": 130.8, "mean_absolute_difference_in_changes_between_members_as_percent_of_their_mean_size": null}, "ωB97M-V on a cluster against r²SCAN+rVV10": {"on_each_member's_sign": {"agree": 0, "disagree": 0, "too_close_to_tell": 3}, "on_each_pair's_order": {"agree": 0, "disagree": 0, "too_close_to_tell": 3}, "mean_difference": -0.05, "mean_absolute_difference_as_percent_of_the_mean_size": 115.4, "mean_absolute_difference_in_changes_between_members_as_percent_of_their_mean_size": null}}}, {"quantity": "the saddle's energy from the gas, in eV", "methods_and_checks": [{"for": ["Br", "Cl", "H"], "about": "Plane-wave PAW DFT on slabs in the DFT code, with no zero-point terms. A learned potential proposed the structures, r²SCAN+rVV10 converged them, and any other method is a single point on those. This sort of step missed our check against measurements. Against 3 measured activation energies of hydrides' and HCl's sticking on Si(001) and Ge(001), with zero-point terms added and the lowest of our mechanisms for each, r²SCAN+rVV10 was off by 0.33 eV on average (98% of their mean size), and too low in each. On the same structures the error was 0.26 eV (77%) in HSE06-D3(BJ), 0.21 eV (62%) in rev-vdW-DF2, 0.19 eV (57%) in RPBE. An apparent activation energy of sticking is only a rough measure of the saddle's energy from the gas. RPBE has no dispersion term, so can put a state that dispersion binds, as it does a large adsorbed molecule, far too high. The methods' agreement is therefore also counted without it. A value “on a cluster” is a hybrid's on the slab, corrected to the named method on a cluster that is cut from it, and so isn't independent of that hybrid's."}, {"for": ["none"], "about": "Plane-wave PAW DFT on slabs in the DFT code, with no zero-point terms. A learned potential proposed the structures, r²SCAN+rVV10 converged them, and any other method is a single point on those. This sort of step missed our check against measurements. Against 3 measured activation energies of hydrides' and HCl's sticking on Si(001) and Ge(001), with zero-point terms added and the lowest of our mechanisms for each, r²SCAN+rVV10 was off by 0.33 eV on average (98% of their mean size), and too low in each. On the same structures the error was 0.26 eV (77%) in HSE06-D3(BJ), 0.21 eV (62%) in rev-vdW-DF2, 0.19 eV (57%) in RPBE. An apparent activation energy of sticking is only a rough measure of the saddle's energy from the gas. RPBE has no dispersion term, so can put a state that dispersion binds, as it does a large adsorbed molecule, far too high. The methods' agreement is therefore also counted without it."}], "members": [{"member": "Br", "note": "Its own record lists a doubt. Its path starts with one bond already parted, for which no saddle was located.", "r²SCAN+rVV10": -2.27, "CCSD(T) on a cluster": -2.04, "HSE06-D3(BJ)": -2.23, "rev-vdW-DF2": -2.02, "RPBE": -1.6, "ωB97M-V on a cluster": -2.13}, {"member": "Cl", "note": "Its own record lists a doubt. Its path starts with one bond already parted, for which no saddle was located.", "r²SCAN+rVV10": -2.27, "CCSD(T) on a cluster": -2.04, "HSE06-D3(BJ)": -2.23, "rev-vdW-DF2": -2.04, "RPBE": -1.66, "ωB97M-V on a cluster": -2.13}, {"member": "H", "note": "Its own record lists a doubt. Its path starts with one bond already parted, for which no saddle was located.", "r²SCAN+rVV10": -2.25, "CCSD(T) on a cluster": -2.01, "HSE06-D3(BJ)": -2.21, "rev-vdW-DF2": -2.02, "RPBE": -1.71, "ωB97M-V on a cluster": -2.12}, {"member": "none", "note": "Its own record lists a doubt. In its lowest product a fragment is also bonded to a further atom of the surface, and other members may have missed such a form.", "r²SCAN+rVV10": -2.11, "HSE06-D3(BJ)": -2.06, "rev-vdW-DF2": -1.88, "RPBE": -1.56}], "agreement": {"margin": 0.03, "all methods but CCSD(T) on a cluster and RPBE and ωB97M-V on a cluster": {"on_each_member's_sign": {"agree": 4, "disagree": 0}, "on_each_pair's_order": {"agree": 3, "disagree": 0, "too_close_to_tell": 3}}, "all methods": {"on_each_member's_sign": {"agree": 4, "disagree": 0}, "on_each_pair's_order": {"agree": 3, "disagree": 0, "too_close_to_tell": 3}}, "HSE06-D3(BJ) against r²SCAN+rVV10": {"on_each_member's_sign": {"agree": 4, "disagree": 0}, "on_each_pair's_order": {"agree": 3, "disagree": 0, "too_close_to_tell": 3}, "mean_difference": 0.0425, "mean_absolute_difference_as_percent_of_the_mean_size": 1.9, "mean_absolute_difference_in_changes_between_members_as_percent_of_their_mean_size": 6.0}, "rev-vdW-DF2 against r²SCAN+rVV10": {"on_each_member's_sign": {"agree": 4, "disagree": 0}, "on_each_pair's_order": {"agree": 3, "disagree": 0, "too_close_to_tell": 3}, "mean_difference": 0.235, "mean_absolute_difference_as_percent_of_the_mean_size": 10.6, "mean_absolute_difference_in_changes_between_members_as_percent_of_their_mean_size": 12.0}, "RPBE against r²SCAN+rVV10": {"on_each_member's_sign": {"agree": 4, "disagree": 0}, "on_each_pair's_order": {"agree": 3, "disagree": 0, "too_close_to_tell": 3}, "mean_difference": 0.593, "mean_absolute_difference_as_percent_of_the_mean_size": 26.6, "mean_absolute_difference_in_changes_between_members_as_percent_of_their_mean_size": 90.0}, "CCSD(T) on a cluster against r²SCAN+rVV10": {"on_each_member's_sign": {"agree": 3, "disagree": 0}, "on_each_pair's_order": {"agree": 0, "disagree": 0, "too_close_to_tell": 3}, "mean_difference": 0.233, "mean_absolute_difference_as_percent_of_the_mean_size": 10.3, "mean_absolute_difference_in_changes_between_members_as_percent_of_their_mean_size": null}, "ωB97M-V on a cluster against r²SCAN+rVV10": {"on_each_member's_sign": {"agree": 3, "disagree": 0}, "on_each_pair's_order": {"agree": 0, "disagree": 0, "too_close_to_tell": 3}, "mean_difference": 0.137, "mean_absolute_difference_as_percent_of_the_mean_size": 6.0, "mean_absolute_difference_in_changes_between_members_as_percent_of_their_mean_size": null}}}, {"quantity": "the reaction energy, in eV", "methods_and_checks": [{"for": ["Br", "Cl", "H"], "about": "Plane-wave PAW DFT on slabs in the DFT code, with no zero-point terms. A learned potential proposed the structures, r²SCAN+rVV10 converged them, and any other method is a single point on those. This sort of step missed our check against measurements. Against 3 measured activation energies of hydrides' and HCl's sticking on Si(001) and Ge(001), with zero-point terms added and the lowest of our mechanisms for each, r²SCAN+rVV10 was off by 0.33 eV on average (98% of their mean size), and too low in each. On the same structures the error was 0.26 eV (77%) in HSE06-D3(BJ), 0.21 eV (62%) in rev-vdW-DF2, 0.19 eV (57%) in RPBE. An apparent activation energy of sticking is only a rough measure of the saddle's energy from the gas. RPBE has no dispersion term, so can put a state that dispersion binds, as it does a large adsorbed molecule, far too high. The methods' agreement is therefore also counted without it. A value “on a cluster” is a hybrid's on the slab, corrected to the named method on a cluster that is cut from it, and so isn't independent of that hybrid's."}, {"for": ["none"], "about": "Plane-wave PAW DFT on slabs in the DFT code, with no zero-point terms. A learned potential proposed the structures, r²SCAN+rVV10 converged them, and any other method is a single point on those. This sort of step missed our check against measurements. Against 3 measured activation energies of hydrides' and HCl's sticking on Si(001) and Ge(001), with zero-point terms added and the lowest of our mechanisms for each, r²SCAN+rVV10 was off by 0.33 eV on average (98% of their mean size), and too low in each. On the same structures the error was 0.26 eV (77%) in HSE06-D3(BJ), 0.21 eV (62%) in rev-vdW-DF2, 0.19 eV (57%) in RPBE. An apparent activation energy of sticking is only a rough measure of the saddle's energy from the gas. RPBE has no dispersion term, so can put a state that dispersion binds, as it does a large adsorbed molecule, far too high. The methods' agreement is therefore also counted without it."}], "members": [{"member": "Br", "note": "Its own record lists a doubt.", "r²SCAN+rVV10": -2.41, "HSE06-D3(BJ)": -2.4, "rev-vdW-DF2": -2.24, "RPBE": -1.82}, {"member": "Cl", "note": "Its own record lists a doubt.", "r²SCAN+rVV10": -2.33, "CCSD(T) on a cluster": -2.15, "HSE06-D3(BJ)": -2.28, "rev-vdW-DF2": -2.1, "RPBE": -1.72, "ωB97M-V on a cluster": -2.23}, {"member": "H", "note": "Its own record lists a doubt.", "r²SCAN+rVV10": -2.3, "CCSD(T) on a cluster": -2.11, "HSE06-D3(BJ)": -2.26, "rev-vdW-DF2": -2.09, "RPBE": -1.78, "ωB97M-V on a cluster": -2.21}, {"member": "none", "note": "Its own record lists a doubt. In its lowest product a fragment is also bonded to a further atom of the surface, and other members may have missed such a form.", "r²SCAN+rVV10": -2.48, "HSE06-D3(BJ)": -2.36, "rev-vdW-DF2": -2.23, "RPBE": -1.83}], "agreement": {"margin": 0.03, "all methods but RPBE and CCSD(T) on a cluster and ωB97M-V on a cluster": {"on_each_member's_sign": {"agree": 4, "disagree": 0}, "on_each_pair's_order": {"agree": 4, "disagree": 1, "too_close_to_tell": 1}}, "all methods": {"on_each_member's_sign": {"agree": 4, "disagree": 0}, "on_each_pair's_order": {"agree": 4, "disagree": 2}}, "HSE06-D3(BJ) against r²SCAN+rVV10": {"on_each_member's_sign": {"agree": 4, "disagree": 0}, "on_each_pair's_order": {"agree": 4, "disagree": 1, "too_close_to_tell": 1}, "mean_difference": 0.055, "mean_absolute_difference_as_percent_of_the_mean_size": 2.3, "mean_absolute_difference_in_changes_between_members_as_percent_of_their_mean_size": 54.8}, "rev-vdW-DF2 against r²SCAN+rVV10": {"on_each_member's_sign": {"agree": 4, "disagree": 0}, "on_each_pair's_order": {"agree": 4, "disagree": 0, "too_close_to_tell": 2}, "mean_difference": 0.215, "mean_absolute_difference_as_percent_of_the_mean_size": 9.0, "mean_absolute_difference_in_changes_between_members_as_percent_of_their_mean_size": 41.9}, "RPBE against r²SCAN+rVV10": {"on_each_member's_sign": {"agree": 4, "disagree": 0}, "on_each_pair's_order": {"agree": 4, "disagree": 0, "too_close_to_tell": 2}, "mean_difference": 0.593, "mean_absolute_difference_as_percent_of_the_mean_size": 24.9, "mean_absolute_difference_in_changes_between_members_as_percent_of_their_mean_size": 66.1}, "CCSD(T) on a cluster against r²SCAN+rVV10": {"on_each_member's_sign": {"agree": 2, "disagree": 0}, "on_each_pair's_order": {"agree": 0, "disagree": 0, "too_close_to_tell": 1}, "mean_difference": 0.185, "mean_absolute_difference_as_percent_of_the_mean_size": 8.0, "mean_absolute_difference_in_changes_between_members_as_percent_of_their_mean_size": 33.3}, "ωB97M-V on a cluster against r²SCAN+rVV10": {"on_each_member's_sign": {"agree": 2, "disagree": 0}, "on_each_pair's_order": {"agree": 0, "disagree": 0, "too_close_to_tell": 1}, "mean_difference": 0.095, "mean_absolute_difference_as_percent_of_the_mean_size": 4.1, "mean_absolute_difference_in_changes_between_members_as_percent_of_their_mean_size": 33.3}}}]}